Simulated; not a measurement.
{"formula": "RhSi", "space_group": "P2_1/c", "property": "relaxed structure and ground state", "method": {"name": "AM05", "program": "VASP 6.6.1", "in_general": "The crystal is relaxed with density functional theory in VASP, a plane-wave PAW code, using AM05, a GGA functional, with spin. DFT starts from a learned potential's guess (PET-MAD or PET-OMat) where that lies near the starting structure, and from the starting structure too where the guess goes far. A few collinear magnetic orders are tried wherever a moment survives, and the relaxation keeps the starting symmetry unless such an order lowers it. All this is at 0 K, for perfectly ordered crystals, without zero-point energy, spin–orbit coupling, a Hubbard U or long-range dispersion forces. VASP gives the energies, forces and stresses, and our own optimiser moves the atoms and the cell, with the stress corrected for the finite cutoff."}, "structure": {"cell": {"a": 4.571, "b": 4.578, "c": 5.497, "beta": 116.86}, "sites": [["Rh", "4e", 0.1992, 0.1474, 0.3901], ["Si", "4e", 0.2957, 0.6483, 0.5713]], "relaxed_in": "AM05", "starting_structure": "a measured one from the Crystallography Open Database", "before_relaxation": {"space_group": "P2_1/c", "cell": {"a": 4.588, "b": 4.568, "c": 5.535, "beta": 115.92}, "sites": [["Rh", "4e", 0.1994, 0.1499, 0.3994], ["Si", "4e", 0.303, 0.638, 0.606]]}}, "values": {"volume_Å3_per_atom": 12.83, "density_g_per_cm3": 8.48, "formation_energy_eV_per_atom": -0.931, "band_gap_eV": 0.0, "magnetic_order": "none"}, "measured": ["Measured at an unlisted temperature: a = 4.588 Å, b = 4.568 Å, c = 5.535 Å and β = 115.92° (Schellenberg et al., Journal of the Less-Common Metals 109, 261, 1985; COD 1540903). The relaxed volume is 1.6% smaller. In the measured cell, the relaxed fractional coordinates put every atom within 0.19 Å of its measured place."], "notes_on_the_results": {"notes": ["Relaxed RhSi: space group P2_1/c, 8 atoms in the primitive cell, 12.83 Å³ per atom, 8.48 g/cm³", "Neighbours: Rh has 7 Si at 2.41 to 2.81 Å and 6 Rh (1 at 2.80, 4 at 2.90 and 1 at 2.93 Å). Si has 7 Rh at 2.41 to 2.81 Å and 2 Si at 2.70 and 2.80 Å.", "DFT ends in this structure both from the starting structure and from a learned potential's guess.", "Formation energy: −0.931 eV per atom, from fcc Rh (space group Fm-3m) and Si (space group Fd-3m).", "Magnetism: no moments. No lower state came from starting with parallel spins.", "Band gap (AM05): none, as the valence and conduction bands overlap, by at least 0.42 eV. The density of states at the Fermi level, averaged over about 0.1 eV, is 0.07 per eV per atom."]}, "run_times": {"this_calculation": ["VASP, AM05 single point, 5 runs (8 atoms): from 25 s (48 k-points, spin-polarised, light settings) to 62 s (490 k-points) on 16 vCPUs, summing to 3.1 min.", "The learned potential PET-OMat, finite-difference Hessian to precondition DFT's relaxation, 2 runs (8 atoms): 13 s each on 4 vCPUs (AMD EPYC).", "VASP, AM05 relaxation, 2 runs (8 atoms): 2.5 min (72 k-points, 6 steps) and 2.7 min (192 k-points, 5 steps) on 16 vCPUs (AMD EPYC).", "VASP, AM05 single point with band energies (8 atoms, 420 k-points, bands at 1,424 k-points): 7.0 min on 16 vCPUs (AMD EPYC).", "Together these used 4.1 vCPU-hours."]}}